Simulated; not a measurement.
{"formula": "Pd4Cu3", "space_group": "R-3m", "property": "optical response and colour of a metal", "method": {"name": "r²SCAN", "program": "dft", "known_error": "In our tests on 21 metals, its reflectance near 633 nm missed the measured one by 4 percentage points in the median, but by 19 to 28 in copper, TiN and AuAl₂, and in an earlier test by 38 in VN."}, "notes": ["The spectrum is that of independent particles, without local fields or spin–orbit coupling. The free electrons' damping isn't calculated, but taken as 0.1 eV. The transitions between bands are smeared by 0.1 eV, and their lifetimes, which would smooth peaks and dips, are left out.", "A reflectance is a flat surface's at normal incidence, and the colour is that of its mirror reflection in daylight. They and ε are means over polarisations. The film is free-standing and has that mean ε, and the sunlight is AM1.5G. The sphere is far smaller than the wavelength, and a value for a range is a mean over photon energy.", "r²SCAN puts the filled d bands of Cu too high, so any transitions from them begin too low, in a true metal by some tenths of an eV.", "The lowest plasmon is taken as the first energy at which ε₁ rises through zero with an ε₂ under 2, or under 5 if that zero is sharp."], "structure": {"cell": {"a": 4.291, "c": 18.044}, "sites": [["Pd", "6c", 0, 0, 0.1411], ["Pd", "6c", 0, 0, 0.4208], ["Cu", "3a", 0, 0, 0], ["Cu", "6c", 0, 0, 0.2835]], "relaxed_in": "r²SCAN", "starting_structure": "a calculated one from the Alexandria database"}, "values": {"unscreened_plasma_energy_of_free_electrons_eV": 4.76, "least_unscreened_plasma_energy_over_polarisations_eV": 4.22, "polarisation_of_plasmon_and_onset": "along c", "lowest_plasmon_eV": null, "interband_onset_eV": null, "reflectance_percent": {"450 nm": 55, "550 nm": 61, "633 nm": 65, "650 nm": 66}, "permittivity_at_633_nm": {"ε1": -10, "ε2": 16}, "interband_ε2": {"0.5 eV": 123, "0.75 eV": 52, "1 eV": 37, "1.25 eV": 30, "1.5 eV": 23, "2 eV": 16, "3 eV": 10, "5 eV": 5.7}, "plasmonic_quality_−ε1/ε2_at_633_nm": 0.62, "colour_CIELAB": {"L*": 83, "a*": 1, "b*": 5, "C*": 5}, "sunlight_absorbed_by_an_opaque_piece_percent": 32, "daylight_through_a_10_nm_film_percent": 28, "width_of_hyperbolic_range_eV": 0.0, "absorption_of_a_small_sphere_in_water_um2_per_um3": {"400 to 700 nm": 20, "700 to 1350 nm": 4.2}, "mean_interband_ε2_from_800_to_2500_nm": 47}, "ground_state": {"method": "r²SCAN", "program": "dft", "energy_above_hull_meV_per_atom": 94, "magnetic_order": "none"}, "notes_on_the_results": {"notes": ["The free electrons' plasma energy is 4.76 eV (4.2 across c and 5.7 along c). The plasmon is given for light polarised along c, where the crystal conducts best. That polarisation's ε₁ first rises through zero at 7.40 eV, but with an ε₂ of 2.2 that is too damped to count as a plasmon. With such a loss a zero counts only if its width is under a fifth of its energy, and this one's width is 2.48 eV. That polarisation has no plasmon up to 24 eV.", "For light polarised along c, the ε₂ of the transitions between bands is already over 1 at 0.3 eV, the lowest energy that is looked at, so no onset is given.", "The absorption of a small sphere of it in water has no strong, clear peak between 0.5 and 5 eV, but rises to 80 μm² per μm³ by 5 eV. The sphere's plasmon needs ε₁ near −3.5 and a small ε₂.", "From 7.26 eV to 7.39 eV, ε₁ is negative for one polarisation and positive for another. But to count as hyperbolic it has to be larger in size than ε₂ in both, and no such range is 0.05 eV wide. Within that stretch it comes nearest at 7.34 eV, where ε is 0.12 + 2.4i across c and −0.11 + 2.3i along c."]}, "run_times": {"this_property": ["r²SCAN single point with independent-particle optics (7 atoms, 700 k-points, 175-point k-mesh for the optics, 116 bands, k·p interpolation between the k-points): 2.2 min on 4 vCPUs (Intel Xeon)."]}}